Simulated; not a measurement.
{"material": "amorphous Ti₀.₈La₀.₂O₁.₉ on monolayer MoS₂", "family": "amorphous insulators on monolayer channels", "design": {"channel": "MoS2", "host": "Ti", "guest": "La", "share": 0.2, "nitrogen": 0}, "what": "one periodic stack of amorphous Ti₀.₈La₀.₂O₁.₉ and monolayer MoS₂, with two interfaces", "formula": "La8Mo12Ti32H8O80S24", "method": "A stack is periodic, with one perfect trigonal prismatic sheet of 12 formula units between the two faces of a film of the insulator. The film was melted and quenched alone by the learned potential PET-MAD, with every mass set to 25 u, and four hydrogens on each face, which extra anions balance (two H₂O in an oxide). Restraints kept it within 21 Å, the anions apart, and each hydrogen on an anion near its face. That potential, with D3's dispersion, laid the sheet on the film and set the stack's height. Then r²SCAN+rVV10 relaxed its atoms for up to about eight steps at Γ, and r²SCAN at one other k-point lined up the sheet and the film's middle by the potentials at their atoms. The insulator's edges are medians over 6 cells of the glass alone, which PET-MAD quenched and r²SCAN relaxed. They are from PBE0 with 1/ε∞ of exact exchange, in one snapshot of PET-MAD's zero-point and 300 K vibrations. The sheet is cut from the 2H crystal, as r²SCAN+rVV10 relaxes that. Its edges are the free sheet's in HSE06, each moved as spin–orbit coupling moves r²SCAN's. The code is our DFT code, but for the crystal, the spin–orbit shifts and the glass's ε∞, which are VASP's.", "check_against_measurements": {"summary": "This method failed its check, against 20 barriers for holes by photoemission on MoS₂ and WS₂ of one or more layers. A change of insulator was 1.31 eV off (root mean square), where 0.5 was allowed and predicting no change gives 1.28. The values were 1.0 eV off, and the worst, one each of TiO₂ and ZnO, 2.5 eV. Three changes of channel on silica were 0.95 eV off, against 0.57. Six conduction edges by internal photoemission were from 0.4 eV too low to 1.4 eV too high. These figures are from before hydrogen was tethered to the anions in the melt. The channel's gap, which the barrier for electrons subtracts, is unchecked, as are the density, the permittivity and the bonds.", "properties": {}}, "caveats": ["The barriers rest on the dipoles of the film's faces, which the potential and the assumed amount of hydrogen set, and the standard errors leave that out. The potential feels no long-range field, and nothing keeps a film unpolarised. So a stack's barriers are for the film's middle, between faces whose own can differ by 2 eV. An insulator that is grown on a sheet may meet it quite differently, and its screening of the sheet's gap isn't included.", "A stack has a gap if r²SCAN gives it over 0.3 eV at its one k-point. The others are averaged in, and the mean is unsound if they are the majority.", "By our own rule, a cell is partly crystallised if its cations' strongest Bragg peak is over half a perfect crystal's. Glassy ones have 0.15 to 0.4 of it, and some lie between.", "The hybrid's gaps of these glasses can miss those of real films by about 2 eV either way. Silica's is 9.9 eV against a measured 8.9 (Afanas'ev and Stesmans, 2000).", "The quick quench leaves defects in some films, such as molecules of water, or silicon with under four anions."], "against_photoemission": "This very pair wasn't compared. In the check's TiO₂ on monolayer MoS₂, the barrier for holes is within 0.1 eV of one group's measured value. In the check's TiO₂ on multilayer MoS₂, the barrier for holes is 2.49 eV above one group's measured value. Those two groups' measurements conflict by about 2.5 eV, once the calculated change with thickness is allowed for. This design may miss by another amount.", "this_stack": {"electron_barrier_ev": 0.902, "hole_barrier_ev": 1.842, "r2scan_gap_at_one_k_point_ev": 1.755}, "mean_of_all_stacks": {"electron_barrier_ev": 1.113, "hole_barrier_ev": 1.63, "percent_with_a_gap": 100.0}, "partly_crystallised": false, "strongest_bragg_peak_of_the_cations": 0.254, "closest_pair_across_without_hydrogen": {"atoms": "S–O", "angstrom": 2.79}, "hydrogens_on_no_anion": 0, "oxygens_with_two_or_more_hydrogens": 1, "quench_ps": 15.3, "structure_from_learned_potential": {"lattice_angstrom": [[11.0, 0.0, 0.0], [-5.5, 9.526, 0.0], [0.0, 0.0, 25.179]], "sites_fractional": [["Mo", 0.1496, 0.6528, 0.0712], ["S", 0.818, 0.3206, 0.0098], ["S", 0.8169, 0.3207, 0.1331], ["Mo", 0.3179, 0.988, 0.0704], ["S", 0.9837, 0.6527, 0.0091], ["S", 0.9835, 0.6536, 0.1328], ["Mo", 0.1513, 0.1547, 0.0708], ["S", 0.8177, 0.8204, 0.0096], ["S", 0.8184, 0.8186, 0.1324], ["Mo", 0.3172, 0.486, 0.0708], ["S", 0.9839, 0.1538, 0.0097], ["S", 0.9851, 0.154, 0.1333], ["Mo", 0.484, 0.8196, 0.0709], ["S", 0.1505, 0.4859, 0.0103], ["S", 0.1515, 0.4876, 0.1332], ["Mo", 0.4845, 0.3203, 0.0706], ["S", 0.1506, 0.9873, 0.0089], ["S", 0.1499, 0.9875, 0.1316], ["Mo", 0.6496, 0.6522, 0.071], ["S", 0.3178, 0.3202, 0.009], ["S", 0.3186, 0.3205, 0.1325], ["Mo", 0.8182, 0.9874, 0.0717], ["S", 0.4837, 0.6533, 0.009], ["S", 0.4817, 0.6524, 0.1319], ["Mo", 0.6513, 0.154, 0.0711], ["S", 0.317, 0.8194, 0.0091], ["S", 0.3166, 0.8206, 0.1321], ["Mo", 0.8173, 0.4871, 0.0712], ["S", 0.4856, 0.1543, 0.0088], ["S", 0.4855, 0.1552, 0.1321], ["Mo", 0.9846, 0.8192, 0.0707], ["S", 0.6515, 0.4869, 0.0091], ["S", 0.6501, 0.4865, 0.1328], ["Mo", 0.9841, 0.32, 0.0718], ["S", 0.6519, 0.9873, 0.0096], ["S", 0.6503, 0.9867, 0.133], ["Ti", 0.1, 0.1387, 0.615], ["O", 0.562, 0.4738, 0.3927], ["O", 0.7255, 0.4873, 0.6605], ["Ti", 0.3767, 0.2236, 0.7081], ["Ti", 0.632, 0.7835, 0.572], ["O", 0.9095, 0.9073, 0.2721], ["Ti", 0.0723, 0.4234, 0.8349], ["Ti", 0.2365, 0.2889, 0.502], ["O", 0.9877, 0.7198, 0.3617], ["O", 0.5922, 0.992, 0.4236], ["Ti", 0.7941, 0.6751, 0.5246], ["O", 0.0441, 0.6143, 0.454], ["Ti", 0.4647, 0.9664, 0.7073], ["O", 0.3868, 0.5451, 0.3096], ["O", 0.7124, 0.161, 0.33], ["O", 0.1185, 0.5293, 0.895], ["Ti", 0.9749, 0.9814, 0.4891], ["O", 0.8455, 0.8533, 0.7894], ["O", 0.0216, 0.151, 0.5299], ["O", 0.9987, 0.8195, 0.5133], ["O", 0.1762, 0.2246, 0.2636], ["O", 0.3206, 0.0038, 0.2345], ["O", 0.4067, 0.544, 0.8721], ["O", 0.0071, 0.9538, 0.611], ["O", 0.3523, 0.9183, 0.3314], ["O", 0.3024, 0.1758, 0.7695], ["O", 0.9877, 0.2259, 0.6236], ["O", 0.3397, 0.8753, 0.7618], ["O", 0.201, 0.6399, 0.5789], ["O", 0.952, 0.792, 0.6921], ["O", 0.653, 0.7807, 0.4288], ["O", 0.6773, 0.7354, 0.704], ["O", 0.7403, 0.1142, 0.5178], ["O", 0.4506, 0.4063, 0.6638], ["O", 0.2326, 0.4722, 0.6477], ["La", 0.6199, 0.3191, 0.4539], ["Ti", 0.783, 0.7362, 0.2545], ["O", 0.0941, 0.9098, 0.7943], ["O", 0.5962, 0.6102, 0.5183], ["Ti", 0.1958, 0.6964, 0.7534], ["O", 0.3953, 0.766, 0.2479], ["O", 0.0186, 0.6398, 0.7702], ["O", 0.5885, 0.8751, 0.3282], ["O", 0.2313, 0.5671, 0.7865], ["Ti", 0.265, 0.9854, 0.501], ["O", 0.9197, 0.2642, 0.7206], ["O", 0.5654, 0.339, 0.737], ["Ti", 0.7202, 0.9013, 0.7631], ["La", 0.2119, 0.5765, 0.4819], ["O", 0.7608, 0.5823, 0.7634], ["O", 0.4436, 0.8654, 0.6464], ["Ti", 0.6542, 0.4911, 0.3281], ["O", 0.5361, 0.8444, 0.5264], ["O", 0.3804, 0.5753, 0.4271], ["O", 0.893, 0.3572, 0.8193], ["O", 0.0166, 0.4661, 0.3302], ["Ti", 0.9115, 0.2227, 0.4891], ["Ti", 0.358, 0.4385, 0.6106], ["O", 0.4089, 0.3615, 0.4743], ["Ti", 0.6721, 0.9287, 0.4709], ["O", 0.2752, 0.2476, 0.5817], ["Ti", 0.0625, 0.4144, 0.5987], ["Ti", 0.2862, 0.8368, 0.2642], ["Ti", 0.2975, 0.0215, 0.3782], ["O", 0.4213, 0.0906, 0.68], ["O", 0.1168, 0.2923, 0.833], ["O", 0.6222, 0.7185, 0.228], ["Ti", 0.5399, 0.5861, 0.4438], ["O", 0.4812, 0.1423, 0.387], ["Ti", 0.9904, 0.7325, 0.4353], ["O", 0.8598, 0.5748, 0.5621], ["O", 0.7936, 0.6103, 0.4574], ["O", 0.7711, 0.4351, 0.3531], ["Ti", 0.5079, 0.71, 0.2846], ["O", 0.6479, 0.0256, 0.7222], ["Ti", 0.9603, 0.5923, 0.3119], ["La", 0.5433, 0.0646, 0.5747], ["O", 0.216, 0.8901, 0.4357], ["La", 0.0576, 0.7558, 0.6088], ["Ti", 0.766, 0.4088, 0.606], ["O", 0.8096, 0.5802, 0.2683], ["O", 0.5074, 0.3528, 0.29], ["O", 0.2192, 0.1179, 0.3606], ["O", 0.9793, 0.2083, 0.3523], ["O", 0.8153, 0.0582, 0.807], ["O", 0.5485, 0.7844, 0.7937], ["O", 0.8512, 0.2987, 0.4328], ["O", 0.7548, 0.7185, 0.6011], ["Ti", 0.6087, 0.5182, 0.7153], ["Ti", 0.9273, 0.7545, 0.762], ["O", 0.1838, 0.0925, 0.4882], ["Ti", 0.8818, 0.298, 0.3603], ["O", 0.2688, 0.9182, 0.5659], ["O", 0.7264, 0.2231, 0.6397], ["O", 0.1855, 0.1737, 0.6804], ["La", 0.0662, 0.1166, 0.7721], ["La", 0.2415, 0.346, 0.3582], ["O", 0.9605, 0.4723, 0.6335], ["O", 0.6897, 0.6884, 0.3206], ["O", 0.9869, 0.3871, 0.5331], ["Ti", 0.8235, 0.1417, 0.6732], ["O", 0.4629, 0.5105, 0.7591], ["O", 0.7171, 0.9284, 0.6186], ["Ti", 0.4188, 0.6019, 0.8037], ["O", 0.2535, 0.4415, 0.5466], ["O", 0.4665, 0.6412, 0.6084], ["O", 0.873, 0.0054, 0.703], ["O", 0.972, 0.9067, 0.4235], ["O", 0.4474, 0.1, 0.4954], ["La", 0.8092, 0.395, 0.7421], ["O", 0.1047, 0.7048, 0.2657], ["O", 0.8658, 0.0528, 0.4474], ["O", 0.7901, 0.8657, 0.5195], ["Ti", 0.3184, 0.6749, 0.6322], ["Ti", 0.8187, 0.8434, 0.6578], ["O", 0.1374, 0.3321, 0.452], ["La", 0.846, 0.9437, 0.3575], ["Ti", 0.5568, 0.0135, 0.3558], ["O", 0.1949, 0.6863, 0.6824], ["O", 0.6389, 0.3117, 0.5548], ["H", 0.5097, 0.2696, 0.2796], ["H", 0.0983, 0.1287, 0.264], ["H", 0.2566, 0.2176, 0.2526], ["H", 0.2755, 0.0106, 0.2026], ["H", 0.8112, 0.1441, 0.8095], ["H", 0.2064, 0.5526, 0.9118], ["H", 0.3706, 0.4465, 0.8807], ["H", 0.1913, 0.9345, 0.791]]}, "structure_after_r2scan": {"lattice_angstrom": [[11.0, 0.0, 0.0], [-5.5, 9.526, 0.0], [0.0, 0.0, 25.179]], "sites_fractional": [["Mo", 0.1365, 0.6147, 0.072], ["S", 0.8047, 0.2822, 0.0101], ["S", 0.8031, 0.2818, 0.1344], ["Mo", 0.3043, 0.9493, 0.0712], ["S", 0.9703, 0.6142, 0.0097], ["S", 0.9703, 0.6147, 0.1341], ["Mo", 0.1365, 0.1154, 0.0718], ["S", 0.8028, 0.7815, 0.0106], ["S", 0.8063, 0.7804, 0.1347], ["Mo", 0.3033, 0.4481, 0.0725], ["S", 0.9688, 0.1146, 0.0105], ["S", 0.9709, 0.1153, 0.1348], ["Mo", 0.47, 0.7816, 0.0726], ["S", 0.1367, 0.4469, 0.011], ["S", 0.1371, 0.449, 0.1347], ["Mo", 0.4709, 0.282, 0.0716], ["S", 0.1366, 0.9487, 0.0095], ["S", 0.1365, 0.9483, 0.1328], ["Mo", 0.6364, 0.6149, 0.0728], ["S", 0.3035, 0.2823, 0.0099], ["S", 0.3041, 0.2809, 0.134], ["Mo", 0.8038, 0.948, 0.0731], ["S", 0.4701, 0.6151, 0.0106], ["S", 0.468, 0.6138, 0.1341], ["Mo", 0.6377, 0.1151, 0.0718], ["S", 0.3039, 0.7812, 0.0099], ["S", 0.3022, 0.7829, 0.1336], ["Mo", 0.8037, 0.4486, 0.0721], ["S", 0.4718, 0.1159, 0.0094], ["S", 0.4719, 0.1159, 0.1329], ["Mo", 0.9705, 0.7807, 0.0716], ["S", 0.6375, 0.4498, 0.0101], ["S", 0.6366, 0.4478, 0.1344], ["Mo", 0.9701, 0.2814, 0.0728], ["S", 0.6376, 0.9474, 0.0105], ["S", 0.6364, 0.9487, 0.1347], ["Ti", 0.1043, 0.1503, 0.6157], ["O", 0.5591, 0.4835, 0.3911], ["O", 0.7285, 0.4982, 0.6612], ["Ti", 0.3819, 0.2347, 0.7086], ["Ti", 0.6356, 0.7946, 0.5707], ["O", 0.9134, 0.9141, 0.2691], ["Ti", 0.0809, 0.4378, 0.8358], ["Ti", 0.2417, 0.2985, 0.5023], ["O", 0.9855, 0.7249, 0.3615], ["O", 0.5906, 0.998, 0.4231], ["Ti", 0.7965, 0.6833, 0.5248], ["O", 0.0467, 0.6233, 0.4545], ["Ti", 0.4687, 0.9787, 0.7071], ["O", 0.3946, 0.555, 0.3104], ["O", 0.7189, 0.1686, 0.3303], ["O", 0.1277, 0.5416, 0.8968], ["Ti", 0.9777, 0.9909, 0.4893], ["O", 0.8497, 0.8678, 0.7888], ["O", 0.0242, 0.1602, 0.5296], ["O", 0.9957, 0.8257, 0.514], ["O", 0.1888, 0.2564, 0.2641], ["O", 0.3165, 0.0044, 0.2335], ["O", 0.4218, 0.5609, 0.8705], ["O", 0.0114, 0.9648, 0.6114], ["O", 0.3541, 0.9203, 0.3322], ["O", 0.3065, 0.1819, 0.7696], ["O", 0.9932, 0.2385, 0.6237], ["O", 0.3419, 0.8882, 0.7611], ["O", 0.2058, 0.6495, 0.5789], ["O", 0.9546, 0.8016, 0.692], ["O", 0.6622, 0.7953, 0.4272], ["O", 0.6816, 0.7447, 0.7032], ["O", 0.7459, 0.125, 0.5157], ["O", 0.4552, 0.4162, 0.6628], ["O", 0.2378, 0.4834, 0.6477], ["La", 0.6244, 0.3297, 0.4508], ["Ti", 0.7836, 0.7439, 0.2525], ["O", 0.098, 0.9206, 0.7932], ["O", 0.5982, 0.6218, 0.5174], ["Ti", 0.1971, 0.709, 0.7533], ["O", 0.3955, 0.7727, 0.2482], ["O", 0.0185, 0.6486, 0.7695], ["O", 0.5952, 0.8852, 0.3276], ["O", 0.2355, 0.5829, 0.7873], ["Ti", 0.2715, 0.9955, 0.5006], ["O", 0.925, 0.2799, 0.7204], ["O", 0.5672, 0.3511, 0.7382], ["Ti", 0.7255, 0.9183, 0.7631], ["La", 0.2198, 0.5901, 0.4816], ["O", 0.7616, 0.5936, 0.7641], ["O", 0.4482, 0.877, 0.6465], ["Ti", 0.6514, 0.5, 0.3263], ["O", 0.5404, 0.8569, 0.5257], ["O", 0.3874, 0.5877, 0.4274], ["O", 0.9007, 0.3677, 0.8205], ["O", 0.0125, 0.4723, 0.3286], ["Ti", 0.9199, 0.236, 0.4876], ["Ti", 0.3631, 0.4508, 0.6101], ["O", 0.4095, 0.3641, 0.4725], ["Ti", 0.6794, 0.9445, 0.4706], ["O", 0.2773, 0.2579, 0.5816], ["Ti", 0.0683, 0.428, 0.5985], ["Ti", 0.284, 0.8402, 0.265], ["Ti", 0.2989, 0.026, 0.3775], ["O", 0.4286, 0.1044, 0.6787], ["O", 0.1281, 0.3089, 0.8313], ["O", 0.6228, 0.7296, 0.2268], ["Ti", 0.5513, 0.605, 0.4424], ["O", 0.4822, 0.1503, 0.3848], ["Ti", 0.9908, 0.7392, 0.4349], ["O", 0.8622, 0.5833, 0.5621], ["O", 0.7932, 0.6175, 0.457], ["O", 0.7656, 0.4449, 0.3531], ["Ti", 0.5117, 0.7206, 0.2841], ["O", 0.653, 0.0391, 0.7222], ["Ti", 0.9556, 0.5973, 0.3109], ["La", 0.5494, 0.0754, 0.574], ["O", 0.2187, 0.8971, 0.436], ["La", 0.0588, 0.7642, 0.6084], ["Ti", 0.7684, 0.4181, 0.6065], ["O", 0.8067, 0.5852, 0.2664], ["O", 0.5, 0.36, 0.2896], ["O", 0.2172, 0.1187, 0.3586], ["O", 0.9905, 0.2174, 0.3529], ["O", 0.8225, 0.074, 0.8074], ["O", 0.5504, 0.7983, 0.7906], ["O", 0.8574, 0.3095, 0.4316], ["O", 0.7593, 0.7291, 0.6005], ["Ti", 0.6127, 0.5311, 0.7142], ["Ti", 0.9287, 0.7655, 0.7621], ["O", 0.1865, 0.0998, 0.4892], ["Ti", 0.8899, 0.3026, 0.3594], ["O", 0.2727, 0.926, 0.5653], ["O", 0.7298, 0.2337, 0.6392], ["O", 0.19, 0.1864, 0.6809], ["La", 0.0705, 0.1273, 0.7727], ["La", 0.2606, 0.3573, 0.3608], ["O", 0.9645, 0.4844, 0.6325], ["O", 0.6936, 0.699, 0.3192], ["O", 0.9938, 0.3977, 0.5325], ["Ti", 0.8302, 0.1566, 0.6733], ["O", 0.4617, 0.5224, 0.7564], ["O", 0.721, 0.9386, 0.6178], ["Ti", 0.4234, 0.6154, 0.8024], ["O", 0.2623, 0.4542, 0.546], ["O", 0.4708, 0.653, 0.6081], ["O", 0.8753, 0.0176, 0.7029], ["O", 0.9769, 0.9147, 0.4238], ["O", 0.4533, 0.1105, 0.4945], ["La", 0.8085, 0.405, 0.7452], ["O", 0.102, 0.7111, 0.2654], ["O", 0.8726, 0.0643, 0.4463], ["O", 0.7919, 0.8768, 0.5188], ["Ti", 0.3232, 0.6863, 0.6327], ["Ti", 0.8215, 0.8547, 0.657], ["O", 0.1413, 0.3426, 0.4525], ["La", 0.8573, 0.9538, 0.3558], ["Ti", 0.5608, 0.0209, 0.3549], ["O", 0.1968, 0.6946, 0.6825], ["O", 0.6445, 0.323, 0.5544], ["H", 0.4965, 0.2732, 0.2803], ["H", 0.1185, 0.1577, 0.2618], ["H", 0.2729, 0.266, 0.2478], ["H", 0.2452, 0.0049, 0.2111], ["H", 0.8217, 0.162, 0.811], ["H", 0.2136, 0.5617, 0.9145], ["H", 0.403, 0.468, 0.8799], ["H", 0.1961, 0.9475, 0.7915]]}, "definitions": "The barrier for holes is the channel's valence edge less the insulator's, and that for electrons is the insulator's conduction edge less the channel's. By our own rule, the glass's valence edge passes over one filled level for every 20 anions, which in oxides usually puts it 0.2 to 0.7 eV under the highest, and with nitrogen can put it further. Its conduction edge passes over up to as many empty levels that are spread over fewer than ten atoms.", "run_times": ["r²SCAN and HSE06 on the channel in our DFT code, 2 runs (3 to 12 atoms): 8 to 30 s each on 16 vCPUs (AMD EPYC, Intel Xeon).", "melt, quench and vibrations of the glass with PET-MAD, 6 runs (116 atoms): 938 to 2,749 s each on 4 vCPUs (AMD EPYC, Intel Xeon).", "r²SCAN relaxation of the glass in our DFT code, 6 runs (116 atoms): 180 to 1,814 s each on 16 vCPUs (AMD EPYC, Intel Xeon).", "levels of the glass in our DFT code, once with HSE06 and twice with dielectric-dependent PBE0, 6 runs (116 atoms): 400 to 1,444 s each on 16 vCPUs (AMD EPYC, Intel Xeon).", "melt and quench of the film with PET-MAD, 16 runs (128 atoms): 2,041 to 2,748 s each on 4 vCPUs (AMD EPYC).", "relaxation of the sheet on the film with PET-MAD and D3, 16 runs (164 atoms): 357 to 690 s each on 4 vCPUs (AMD EPYC).", "r²SCAN+rVV10 relaxation of the stack in our DFT code, 15 runs (164 atoms): 71 to 168 s each on 16 vCPUs (AMD EPYC, Intel Xeon).", "r²SCAN+rVV10 relaxation of the stack in our DFT code, with no result as it stopped with an error, 2 runs: 251 to 254 s each on 16 vCPUs (AMD EPYC)."]}